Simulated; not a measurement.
{"formula": "SrYNi2P2", "space_group": "P-3m1", "property": "orbital make-up of the electronic states", "method": {"name": "r²SCAN, with Löwdin's projections of the states", "program": "our DFT code", "known_error": "In our tests on 61 crystals, our DFT code and VASP agreed within 0.05 eV on a centre and 1 point on a share nine times in ten, but another choice of orbitals often changes a share by 10 to 60% of itself, and typically moves a centre by 0.1 eV, or by 0.3 for an early metal's d and 0.7 for a metal's p."}, "notes": ["Our DFT code projects the states on free atoms' orbitals, made orthogonal by Löwdin's method, and our own script averages over energy, so counts and shares are approximate.", "A shell's centre is the mean energy of the middle 80% of its filled states, over all its element's atoms, and its marks are the means around their 10% and 90% points. Its count includes its share of the bonds, so a formally empty shell has one too.", "Energies are from the Fermi level, and states are counted down to −12 eV, or −17 for Y 4d and P 3p. A shell may have gaps between its marks, so its centre is a mean and needn't be a level. Weight in a distant band can pull a mark far out, and the centre too.", "Densities of states are of both spins, and are converged to about 5%, except beside narrow peaks and in dips. Those at the Fermi level are averaged over about 0.1 eV, so beside a steep edge they take in its tail.", "The rest of the states lies in shells that aren't named, such as most elements' outer s, or in no orbital, as between the atoms. Most metals' empty p shells aren't projected on, so their neighbours' counts and shares take in part of that weight.", "The empty d shell of Sr is projected on for the shares, and not for the counts.", "The d shells of Sr and Y are wide enough to take in part of the neighbours' states, so their weight in the filled states and at the Fermi level can be too high."], "structure": {"cell": {"a": 3.897, "c": 8.336}, "sites": [["Sr", "1a", 0, 0, 0], ["Y", "1b", 0, 0, 0.5], ["Ni", "2d", "1/3", "2/3", 0.2707], ["P", "2d", "1/3", "2/3", 0.731]], "relaxed_in": "r²SCAN", "starting_structure": "a calculated one from the Alexandria database"}, "values": {"filled_shells": {"Y 4d": {"electrons_per_atom": 2.1, "centre_eV": null, "lower_mark_eV": null, "upper_mark_eV": -0.6}, "Ni 3d": {"electrons_per_atom": 9.0, "centre_eV": -1.81, "lower_mark_eV": -3.7, "upper_mark_eV": -0.7}, "P 3p": {"electrons_per_atom": 4.2, "centre_eV": -3.57, "lower_mark_eV": -5.2, "upper_mark_eV": -0.8}}, "states_at_the_fermi_level_per_eV_per_atom": 0.29, "mean_states_per_eV_per_atom_in_ranges_from_the_fermi_level": {"−1.5 to 0 eV": 0.91, "−0.3 to 0 eV": 0.35, "0 to 0.3 eV": 0.32, "0 to 1.5 eV": 0.41}, "shares_at_the_fermi_level_percent": {"Ni 3d": 41, "P 3p": 23, "Y 4d": 17, "Sr 4d": 9, "the rest": 9}, "states_at_the_fermi_level_per_eV_per_atom_of_its_element": {"Sr 4d": 0.17, "Y 4d": 0.29, "Ni 3d": 0.37, "P 3p": 0.21}}, "ground_state": {"method": "r²SCAN", "program": "our DFT code", "energy_above_hull_meV_per_atom": 12, "magnetic_order": "none"}, "notes_on_the_results": {"notes": ["Part of Y 4d lies far down, among the s bands, which pull its lower mark down to −8.8 eV, and can pull its centre too, which comes out at −3.07 eV, so neither is given as a value.", "Within 1.5 eV of the Fermi level the density of states, per eV and atom and averaged over about 0.1 eV, is highest (1.35) at −1.25 eV. It stays above half of that from −2.28 to −0.33 eV, which reaches beyond those 1.5 eV. Within 1.5 eV of the Fermi level it is lowest (0.28) at −0.05 eV."]}, "run_times": {"this_property": ["Our DFT code, r²SCAN single point with density of states, 2 runs (6 atoms, 605 k-points, 2,888-point k-mesh for the density of states): 11 to 12 s each on 16 vCPUs (AMD EPYC).", "Of these, the runs added for the analysis of the shells (methods run: r²SCAN) used 2.9 vCPU-minutes.", "Of these, the runs added for the analysis of the Fermi level (methods run: r²SCAN) used 3.2 vCPU-minutes.", "A calculation may also rest on runs that weren't added for it."]}}